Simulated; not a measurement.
{"material": "amorphous B₀.₆Zn₀.₄O₀.₇₉N₀.₃₄ on Si", "family": "amorphous insulators on silicon, germanium and other cubic channels", "design": {"channel": "Si", "host": "B", "guest": "Zn", "share": 0.4, "nitrogen": 0.3}, "what": "one periodic stack of amorphous B₀.₆Zn₀.₄O₀.₇₉N₀.₃₄ and Si(001), with two interfaces", "formula": "Zn30B45N29O70Si88", "method": "A stack is periodic, with two abrupt interfaces on Si(001), and has no native oxide, interlayer, hydrogen or fixed charge. The insulator has just enough extra anions to take the electrons of the faces' cut bonds. The insulator was melted and quenched between the faces by the learned potential PET-MAD, with every mass set to 25 u, under restraints that keep the channel whole, its back bonds free of anions, the anions apart and the film unpolarised. Then r²SCAN relaxed it for up to about eight steps at one k-point, with the channel's inner planes held, and lined up the two sides by the potentials at their atoms. The insulator's edges are medians over 6 cells of the glass alone, which PET-MAD quenched and r²SCAN relaxed. They are from PBE0 with 1/ε∞ of exact exchange, in one snapshot of PET-MAD's zero-point and 300 K vibrations. The channel's edges are HSE06's at r²SCAN's lattice, with the valence edge raised as spin–orbit coupling raises r²SCAN's. The code is our DFT code, but for the channel's lattice and spin–orbit shift and the glass's ε∞, which are VASP's.", "check_against_measurements": {"summary": "This method failed its check, against internal photoemission from one group on 12 channels and photoemission from seven groups on silicon. Between channels, a change in the insulator's conduction edge over the channel's valence edge was 0.68 eV off (root mean square), where 0.5 was allowed and predicting no change gives 0.70. A change of insulator was 0.69 eV off for electrons, against 0.64, and 0.87 for holes, against 0.92. Without silica, both were about twice as far off as predicting no change. Against internal photoemission, the conduction edges of insulators other than silica lay 0.5 eV too low on silicon, on average, and 0.5 eV too high on germanium. Barriers for holes were 0.7 eV too high on average, and Al₂O₃'s and HfO₂'s on silicon 0.9 to 2.3 eV too high. Nine of the alloy channels weren't compared, SiGe among them. The channel's gap, which the barrier for electrons subtracts, is unchecked, as are the density, the permittivity and the bonds.", "properties": {}}, "caveats": ["The potential feels no long-range field, and it sets where the ions near the interface end up, and so the interface's dipole. Melting eight pairs again in r²SCAN moved their mean barriers by up to 0.7 eV, and the standard errors leave that out.", "A stack has a gap if r²SCAN gives it over 0.3 eV at its one k-point. The others are averaged in, and the mean is unsound if they are the majority.", "By our own rule, a cell is partly crystallised if its cations' strongest Bragg peak is over half a perfect crystal's. Glassy ones have 0.15 to 0.4 of it, and some lie between.", "The hybrid's gaps of these glasses can miss those of real films by about 2 eV either way. Silica's is 9.9 eV against a measured 8.9 (Afanas'ev and Stesmans, 2000)."], "this_stack": {"electron_barrier_ev": 2.292, "hole_barrier_ev": 2.002, "r2scan_gap_at_one_k_point_ev": 0.099}, "mean_of_all_stacks": {"electron_barrier_ev": 1.732, "hole_barrier_ev": 2.563, "percent_with_a_gap": 60.0}, "partly_crystallised": false, "strongest_bragg_peak_of_the_cations": 0.131, "mean_atom_of_the_channel_faces": {"bonds_to_insulator_anions": 2.0, "bonds_to_insulator_cations": 0.0, "bonds_along_the_face": 0.0, "share_with_under_four_bonds": 0.0}, "largest_force_left_ev_angstrom": 0.108, "quench_ps": 14.7, "structure_from_learned_potential": {"lattice_angstrom": [[10.88, 0.0, 0.0], [0.0, 10.88, 0.0], [0.0, 0.0, 32.714]], "sites_fractional": [["Si", 0.9526, 0.9949, 0.4203], ["Si", 0.2587, 0.2584, 0.416], ["Si", 0.0201, 0.5215, 0.4068], ["Si", 0.222, 0.732, 0.4107], ["Si", 0.5179, 0.9956, 0.4162], ["Si", 0.7196, 0.205, 0.4232], ["Si", 0.4602, 0.4731, 0.4122], ["Si", 0.7639, 0.7673, 0.4092], ["Si", 0.1268, 0.3689, 0.3716], ["Si", 0.3762, 0.1179, 0.3769], ["Si", 0.1132, 0.8894, 0.3784], ["Si", 0.366, 0.622, 0.3709], ["Si", 0.6202, 0.3626, 0.3798], ["Si", 0.8634, 0.1298, 0.3737], ["Si", 0.6201, 0.8705, 0.3695], ["Si", 0.8714, 0.624, 0.3699], ["Si", 0.9959, 0.2476, 0.3326], ["Si", 0.2473, 1.0, 0.3346], ["Si", 0.0005, 0.7561, 0.3328], ["Si", 0.2463, 0.4955, 0.3301], ["Si", 0.4988, 0.2452, 0.3341], ["Si", 0.7474, 0.0001, 0.3313], ["Si", 0.4955, 0.7443, 0.331], ["Si", 0.7422, 0.491, 0.3343], ["Si", 0.125, 0.125, 0.291], ["Si", 0.375, 0.375, 0.291], ["Si", 0.125, 0.625, 0.291], ["Si", 0.375, 0.875, 0.291], ["Si", 0.625, 0.125, 0.291], ["Si", 0.875, 0.375, 0.291], ["Si", 0.625, 0.625, 0.291], ["Si", 0.875, 0.875, 0.291], ["Si", 0.0, 0.0, 0.2494], ["Si", 0.25, 0.25, 0.2494], ["Si", 0.0, 0.5, 0.2494], ["Si", 0.25, 0.75, 0.2494], ["Si", 0.5, 0.0, 0.2494], ["Si", 0.75, 0.25, 0.2494], ["Si", 0.5, 0.5, 0.2494], ["Si", 0.75, 0.75, 0.2494], ["Si", 0.125, 0.375, 0.2079], ["Si", 0.375, 0.125, 0.2079], ["Si", 0.125, 0.875, 0.2079], ["Si", 0.375, 0.625, 0.2079], ["Si", 0.625, 0.375, 0.2079], ["Si", 0.875, 0.125, 0.2079], ["Si", 0.625, 0.875, 0.2079], ["Si", 0.875, 0.625, 0.2079], ["Si", 0.0, 0.25, 0.1663], ["Si", 0.25, 0.0, 0.1663], ["Si", 0.0, 0.75, 0.1663], ["Si", 0.25, 0.5, 0.1663], ["Si", 0.5, 0.25, 0.1663], ["Si", 0.75, 0.0, 0.1663], ["Si", 0.5, 0.75, 0.1663], ["Si", 0.75, 0.5, 0.1663], ["Si", 0.125, 0.125, 0.1247], ["Si", 0.375, 0.375, 0.1247], ["Si", 0.125, 0.625, 0.1247], ["Si", 0.375, 0.875, 0.1247], ["Si", 0.625, 0.125, 0.1247], ["Si", 0.875, 0.375, 0.1247], ["Si", 0.625, 0.625, 0.1247], ["Si", 0.875, 0.875, 0.1247], ["Si", 0.0022, 0.9979, 0.083], ["Si", 0.2465, 0.2531, 0.0844], ["Si", 0.9976, 0.5022, 0.0815], ["Si", 0.2476, 0.7525, 0.082], ["Si", 0.4998, 0.0025, 0.0813], ["Si", 0.7476, 0.2493, 0.0806], ["Si", 0.5032, 0.4941, 0.0828], ["Si", 0.7497, 0.7524, 0.0826], ["Si", 0.1228, 0.3732, 0.0413], ["Si", 0.3701, 0.133, 0.0426], ["Si", 0.1287, 0.8815, 0.0383], ["Si", 0.3742, 0.621, 0.0441], ["Si", 0.6195, 0.3679, 0.0362], ["Si", 0.8738, 0.1172, 0.0414], ["Si", 0.6302, 0.8804, 0.0395], ["Si", 0.8727, 0.6288, 0.0392], ["Si", 0.0198, 0.221, 0.0026], ["Si", 0.2387, 0.0306, 0.9975], ["Si", 0.9777, 0.7796, 0.9991], ["Si", 0.2652, 0.4838, 0.0015], ["Si", 0.4601, 0.2677, 0.9946], ["Si", 0.7733, 0.9835, 0.9941], ["Si", 0.5221, 0.7255, 0.0061], ["Si", 0.7273, 0.5196, 0.9984], ["O", 0.7837, 0.4441, 0.6317], ["O", 0.8902, 0.073, 0.7294], ["O", 0.7266, 0.0542, 0.9523], ["O", 0.0704, 0.1049, 0.768], ["B", 0.9166, 0.2702, 0.9233], ["B", 0.0721, 0.5895, 0.9595], ["O", 0.1926, 0.5523, 0.9639], ["N", 0.6917, 0.0421, 0.6947], ["O", 0.8204, 0.622, 0.496], ["O", 0.1675, 0.6397, 0.8025], ["O", 0.42, 0.7691, 0.5083], ["B", 0.0008, 0.0963, 0.8782], ["B", 0.9217, 0.3298, 0.5392], ["B", 0.9681, 0.2478, 0.675], ["O", 0.36, 0.3677, 0.4269], ["O", 0.2923, 0.602, 0.7251], ["N", 0.6349, 0.0782, 0.4366], ["B", 0.1986, 0.5148, 0.7235], ["B", 0.4583, 0.8795, 0.7482], ["B", 0.0184, 0.4742, 0.6699], ["O", 0.543, 0.8807, 0.8303], ["N", 0.4774, 0.1904, 0.9506], ["Zn", 0.7463, 0.2064, 0.6236], ["B", 0.612, 0.0467, 0.7298], ["Zn", 0.5838, 0.5032, 0.9156], ["B", 0.8066, 0.4364, 0.5907], ["O", 0.653, 0.4328, 0.8003], ["Zn", 0.2722, 0.4454, 0.5106], ["B", 0.426, 0.7296, 0.9292], ["O", 0.6762, 0.9001, 0.9034], ["B", 0.422, 0.698, 0.6058], ["N", 0.3191, 0.0013, 0.953], ["B", 0.6446, 0.7392, 0.6673], ["N", 0.7792, 0.5336, 0.5643], ["N", 0.145, 0.5088, 0.6806], ["O", 0.9813, 0.506, 0.9563], ["O", 0.8768, 0.8789, 0.981], ["O", 0.1341, 0.4714, 0.4817], ["O", 0.9734, 0.6764, 0.7714], ["O", 0.634, 0.2307, 0.5332], ["B", 0.8127, 0.1037, 0.6975], ["O", 0.481, 0.9985, 0.547], ["B", 0.5085, 0.7144, 0.5311], ["B", 0.8011, 0.6145, 0.8697], ["N", 0.7305, 0.6611, 0.6464], ["O", 0.3095, 0.2056, 0.8083], ["Zn", 0.4398, 0.1625, 0.7692], ["Zn", 0.811, 0.8815, 0.8631], ["N", 0.2798, 0.9842, 0.671], ["B", 0.1679, 0.497, 0.8058], ["O", 0.01, 0.3548, 0.6541], ["Zn", 0.4332, 0.5893, 0.6816], ["O", 0.7565, 0.4791, 0.9503], ["Zn", 0.5451, 0.2223, 0.8928], ["B", 0.548, 0.2413, 0.5646], ["N", 0.2622, 0.0451, 0.5384], ["B", 0.5149, 0.7802, 0.8083], ["O", 0.6892, 0.7275, 0.4504], ["O", 0.7012, 0.0282, 0.6199], ["O", 0.3568, 0.8188, 0.9057], ["O", 0.444, 0.3532, 0.7605], ["B", 0.807, 0.5568, 0.6521], ["B", 0.8055, 0.166, 0.8663], ["Zn", 0.3248, 0.6844, 0.7761], ["N", 0.4761, 0.4208, 0.6857], ["O", 0.0533, 0.4591, 0.8235], ["O", 0.8148, 0.7129, 0.8454], ["O", 0.0819, 0.9783, 0.7079], ["O", 0.8582, 0.3238, 0.5761], ["O", 0.2926, 0.1273, 0.7311], ["O", 0.4956, 0.5373, 0.4557], ["O", 0.0975, 0.8429, 0.7985], ["O", 0.4597, 0.9087, 0.4533], ["N", 0.1567, 0.4439, 0.7582], ["O", 0.9679, 0.9824, 0.8615], ["N", 0.3613, 0.7024, 0.6408], ["B", 0.8939, 0.1733, 0.4856], ["Zn", 0.1618, 0.174, 0.5103], ["O", 0.1143, 0.6322, 0.4198], ["N", 0.6907, 0.106, 0.8761], ["B", 0.6328, 0.4468, 0.842], ["O", 0.9235, 0.557, 0.6716], ["O", 0.3365, 0.8626, 0.757], ["N", 0.4521, 0.6158, 0.9129], ["O", 0.3678, 0.3869, 0.9842], ["Zn", 0.1128, 0.8772, 0.8542], ["Zn", 0.6505, 0.0254, 0.8161], ["O", 0.7042, 0.5297, 0.8642], ["Zn", 0.8104, 0.7511, 0.7858], ["O", 0.1252, 0.1262, 0.9856], ["O", 0.8761, 0.5985, 0.9017], ["B", 0.6996, 0.0214, 0.9124], ["B", 0.5178, 0.4596, 0.4888], ["O", 0.861, 0.8727, 0.4254], ["B", 0.0134, 0.4569, 0.4825], ["O", 0.1675, 0.9191, 0.9046], ["B", 0.6789, 0.2891, 0.499], ["O", 0.1455, 0.8572, 0.5668], ["Zn", 0.2201, 0.3551, 0.655], ["N", 0.4174, 0.2088, 0.5586], ["O", 0.1029, 0.1585, 0.8658], ["B", 0.6639, 0.9733, 0.6559], ["Zn", 0.9752, 0.3214, 0.845], ["Zn", 0.8108, 0.9293, 0.5832], ["O", 0.0528, 0.2017, 0.702], ["O", 0.3276, 0.3679, 0.605], ["O", 0.8958, 0.3802, 0.9035], ["Zn", 0.1862, 0.2591, 0.7642], ["N", 0.5397, 0.3826, 0.8638], ["O", 0.9502, 0.46, 0.4458], ["Zn", 0.9763, 0.4898, 0.7671], ["B", 0.5955, 0.975, 0.5407], ["B", 0.6115, 0.6945, 0.7432], ["N", 0.8539, 0.1914, 0.6681], ["N", 0.8434, 0.2122, 0.8265], ["O", 0.4991, 0.9788, 0.7265], ["Zn", 0.498, 0.9265, 0.884], ["Zn", 0.1969, 0.9728, 0.7587], ["O", 0.4391, 0.4486, 0.5196], ["O", 0.7984, 0.9237, 0.8027], ["N", 0.7794, 0.2381, 0.4737], ["Zn", 0.004, 0.8676, 0.6083], ["O", 0.1142, 0.8316, 0.6554], ["B", 0.7274, 0.5007, 0.7716], ["Zn", 0.3715, 0.5785, 0.8645], ["B", 0.4604, 0.3865, 0.7239], ["O", 0.3171, 0.2064, 0.6637], ["Zn", 0.4215, 0.8849, 0.6595], ["N", 0.9355, 0.4429, 0.5188], ["B", 0.2979, 0.1075, 0.6891], ["O", 0.9454, 0.269, 0.9632], ["Zn", 0.2721, 0.1281, 0.861], ["N", 0.4984, 0.694, 0.5742], ["O", 0.2159, 0.307, 0.5465], ["O", 0.8168, 0.4228, 0.7568], ["N", 0.7046, 0.6244, 0.7617], ["O", 0.0478, 0.714, 0.9605], ["Zn", 0.9154, 0.0591, 0.7982], ["B", 0.392, 0.8171, 0.4707], ["B", 0.8427, 0.5371, 0.527], ["O", 0.2868, 0.7735, 0.4534], ["B", 0.2774, 0.9118, 0.922], ["O", 0.4429, 0.684, 0.8199], ["Zn", 0.7322, 0.2586, 0.7825], ["O", 0.5904, 0.2701, 0.6024], ["B", 0.3165, 0.2959, 0.5712], ["B", 0.4024, 0.094, 0.9337], ["O", 0.9617, 0.2191, 0.5199], ["Zn", 0.4628, 0.3084, 0.6417], ["B", 0.1607, 0.9325, 0.6771], ["N", 0.9037, 0.162, 0.8986], ["Zn", 0.1924, 0.6756, 0.6609], ["O", 0.6269, 0.394, 0.4842], ["Zn", 0.7512, 0.9983, 0.4782], ["B", 0.3847, 0.0868, 0.5479], ["O", 0.6202, 0.6225, 0.9898], ["Zn", 0.4034, 0.3482, 0.8268], ["N", 0.9322, 0.0629, 0.4665], ["N", 0.7084, 0.9428, 0.5322], ["Zn", 0.6672, 0.6443, 0.5905], ["N", 0.6161, 0.1255, 0.7657], ["O", 0.5804, 0.6812, 0.7012], ["N", 0.5433, 0.7879, 0.7639], ["O", 0.1939, 0.198, 0.4543], ["B", 0.2058, 0.9456, 0.5534], ["B", 0.8801, 0.4947, 0.9282], ["O", 0.6188, 0.6738, 0.5158], ["B", 0.0228, 0.0917, 0.7258], ["O", 0.28, 0.4757, 0.8279], ["B", 0.0742, 0.7192, 0.7905], ["B", 0.7102, 0.6754, 0.4875], ["N", 0.5989, 0.8576, 0.655], ["N", 0.4151, 0.0836, 0.8888], ["O", 0.4609, 0.7826, 0.9654]]}, "structure_after_r2scan": {"lattice_angstrom": [[10.88, 0.0, 0.0], [0.0, 10.88, 0.0], [0.0, 0.0, 32.714]], "sites_fractional": [["Si", 0.9582, 0.9977, 0.4232], ["Si", 0.2628, 0.2609, 0.418], ["Si", 0.0258, 0.5259, 0.4088], ["Si", 0.2289, 0.7337, 0.413], ["Si", 0.5224, 0.9992, 0.4186], ["Si", 0.7251, 0.2093, 0.4252], ["Si", 0.4642, 0.4741, 0.4138], ["Si", 0.7706, 0.7707, 0.4112], ["Si", 0.1294, 0.3711, 0.373], ["Si", 0.3789, 0.1191, 0.3778], ["Si", 0.1183, 0.8901, 0.3791], ["Si", 0.3704, 0.6235, 0.3719], ["Si", 0.6249, 0.3646, 0.3803], ["Si", 0.868, 0.1313, 0.3749], ["Si", 0.6239, 0.8725, 0.3711], ["Si", 0.8746, 0.6256, 0.3711], ["Si", 0.9984, 0.2499, 0.3332], ["Si", 0.2499, 0.0014, 0.335], ["Si", 0.0027, 0.7578, 0.3338], ["Si", 0.2488, 0.4973, 0.3313], ["Si", 0.501, 0.2465, 0.3351], ["Si", 0.7501, 0.0021, 0.3326], ["Si", 0.4985, 0.7471, 0.3318], ["Si", 0.7451, 0.4934, 0.3346], ["Si", 0.125, 0.125, 0.291], ["Si", 0.375, 0.375, 0.291], ["Si", 0.125, 0.625, 0.291], ["Si", 0.375, 0.875, 0.291], ["Si", 0.625, 0.125, 0.291], ["Si", 0.875, 0.375, 0.291], ["Si", 0.625, 0.625, 0.291], ["Si", 0.875, 0.875, 0.291], ["Si", 0.0, 0.0, 0.2494], ["Si", 0.25, 0.25, 0.2494], ["Si", 0.0, 0.5, 0.2494], ["Si", 0.25, 0.75, 0.2494], ["Si", 0.5, 0.0, 0.2494], ["Si", 0.75, 0.25, 0.2494], ["Si", 0.5, 0.5, 0.2494], ["Si", 0.75, 0.75, 0.2494], ["Si", 0.125, 0.375, 0.2079], ["Si", 0.375, 0.125, 0.2079], ["Si", 0.125, 0.875, 0.2079], ["Si", 0.375, 0.625, 0.2079], ["Si", 0.625, 0.375, 0.2079], ["Si", 0.875, 0.125, 0.2079], ["Si", 0.625, 0.875, 0.2079], ["Si", 0.875, 0.625, 0.2079], ["Si", 0.0, 0.25, 0.1663], ["Si", 0.25, 0.0, 0.1663], ["Si", 0.0, 0.75, 0.1663], ["Si", 0.25, 0.5, 0.1663], ["Si", 0.5, 0.25, 0.1663], ["Si", 0.75, 0.0, 0.1663], ["Si", 0.5, 0.75, 0.1663], ["Si", 0.75, 0.5, 0.1663], ["Si", 0.125, 0.125, 0.1247], ["Si", 0.375, 0.375, 0.1247], ["Si", 0.125, 0.625, 0.1247], ["Si", 0.375, 0.875, 0.1247], ["Si", 0.625, 0.125, 0.1247], ["Si", 0.875, 0.375, 0.1247], ["Si", 0.625, 0.625, 0.1247], ["Si", 0.875, 0.875, 0.1247], ["Si", 0.004, 0.9969, 0.0836], ["Si", 0.2479, 0.2519, 0.085], ["Si", 0.9993, 0.5012, 0.0825], ["Si", 0.2489, 0.7515, 0.0826], ["Si", 0.5014, 0.0016, 0.0823], ["Si", 0.7491, 0.2484, 0.0816], ["Si", 0.504, 0.4939, 0.0831], ["Si", 0.7513, 0.7514, 0.0831], ["Si", 0.1247, 0.3736, 0.0423], ["Si", 0.3738, 0.1319, 0.0439], ["Si", 0.1323, 0.8818, 0.0391], ["Si", 0.3754, 0.6219, 0.0442], ["Si", 0.6221, 0.3667, 0.0374], ["Si", 0.8763, 0.1181, 0.0426], ["Si", 0.6326, 0.8825, 0.0405], ["Si", 0.8764, 0.6276, 0.0404], ["Si", 0.0229, 0.2213, 0.0041], ["Si", 0.2421, 0.0316, 0.9988], ["Si", 0.9815, 0.7783, 0.0011], ["Si", 0.2687, 0.4822, 0.0027], ["Si", 0.4647, 0.2672, 0.9968], ["Si", 0.7783, 0.9833, 0.9959], ["Si", 0.5259, 0.7272, 0.0077], ["Si", 0.7308, 0.5189, 0.0006], ["O", 0.8032, 0.4517, 0.6344], ["O", 0.9077, 0.0769, 0.7307], ["O", 0.7354, 0.0563, 0.9544], ["O", 0.0872, 0.1083, 0.7699], ["B", 0.9239, 0.2714, 0.9247], ["B", 0.0755, 0.5868, 0.9616], ["O", 0.1963, 0.548, 0.9649], ["N", 0.7102, 0.0478, 0.6959], ["O", 0.8357, 0.6319, 0.4983], ["O", 0.1853, 0.6422, 0.805], ["O", 0.4352, 0.7685, 0.5091], ["B", 0.0154, 0.0976, 0.8804], ["B", 0.9329, 0.3369, 0.5407], ["B", 0.9873, 0.2533, 0.6769], ["O", 0.3658, 0.3681, 0.4287], ["O", 0.3127, 0.6064, 0.7276], ["N", 0.6378, 0.0847, 0.4384], ["B", 0.2184, 0.52, 0.7253], ["B", 0.476, 0.8821, 0.7502], ["B", 0.0386, 0.4801, 0.6723], ["O", 0.5597, 0.8836, 0.8328], ["N", 0.4856, 0.189, 0.9533], ["Zn", 0.7668, 0.2153, 0.6245], ["B", 0.6292, 0.0489, 0.7306], ["Zn", 0.5921, 0.5045, 0.9156], ["B", 0.8241, 0.4461, 0.5933], ["O", 0.6679, 0.4355, 0.8011], ["Zn", 0.2829, 0.4536, 0.5131], ["B", 0.4359, 0.7313, 0.9304], ["O", 0.6938, 0.9015, 0.9053], ["B", 0.4397, 0.7064, 0.6075], ["N", 0.3246, 0.0018, 0.955], ["B", 0.664, 0.7466, 0.6695], ["N", 0.7989, 0.5451, 0.5673], ["N", 0.165, 0.5159, 0.6827], ["O", 0.9836, 0.5045, 0.9598], ["O", 0.8803, 0.8774, 0.9836], ["O", 0.146, 0.4687, 0.4825], ["O", 0.994, 0.6806, 0.7722], ["O", 0.6476, 0.2382, 0.535], ["B", 0.8312, 0.109, 0.6985], ["O", 0.492, 0.0029, 0.5536], ["B", 0.5233, 0.7144, 0.5325], ["B", 0.8152, 0.6166, 0.8712], ["N", 0.7512, 0.6675, 0.6504], ["O", 0.3267, 0.2063, 0.8095], ["Zn", 0.4554, 0.1634, 0.77], ["Zn", 0.8271, 0.8812, 0.8644], ["N", 0.2974, 0.9909, 0.6721], ["B", 0.1842, 0.4989, 0.8073], ["O", 0.0308, 0.3606, 0.6566], ["Zn", 0.4526, 0.5959, 0.6835], ["O", 0.7592, 0.4789, 0.9526], ["Zn", 0.5567, 0.2219, 0.8943], ["B", 0.5636, 0.249, 0.5669], ["N", 0.2765, 0.0544, 0.5418], ["B", 0.5307, 0.7826, 0.811], ["O", 0.6982, 0.7315, 0.4527], ["O", 0.7197, 0.0376, 0.6206], ["O", 0.3692, 0.8221, 0.9068], ["O", 0.4592, 0.3557, 0.7621], ["B", 0.8269, 0.5632, 0.6553], ["B", 0.8191, 0.1674, 0.8675], ["Zn", 0.3428, 0.6888, 0.7786], ["N", 0.4981, 0.4278, 0.6881], ["O", 0.0685, 0.4616, 0.8251], ["O", 0.8387, 0.713, 0.8468], ["O", 0.1008, 0.9836, 0.7095], ["O", 0.8713, 0.3318, 0.578], ["O", 0.3095, 0.1316, 0.7324], ["O", 0.4999, 0.5407, 0.4567], ["O", 0.1162, 0.8461, 0.8009], ["O", 0.4643, 0.9149, 0.4558], ["N", 0.1747, 0.448, 0.7599], ["O", 0.9835, 0.9842, 0.8634], ["N", 0.3812, 0.7103, 0.6432], ["B", 0.9013, 0.1798, 0.487], ["Zn", 0.177, 0.1839, 0.5133], ["O", 0.1196, 0.6361, 0.4226], ["N", 0.7045, 0.1083, 0.8779], ["B", 0.6478, 0.4494, 0.8427], ["O", 0.9435, 0.562, 0.6748], ["O", 0.3542, 0.8681, 0.76], ["N", 0.458, 0.6145, 0.9159], ["O", 0.3709, 0.384, 0.9868], ["Zn", 0.1254, 0.8759, 0.8572], ["Zn", 0.6661, 0.0268, 0.817], ["O", 0.7156, 0.5363, 0.8646], ["Zn", 0.831, 0.7536, 0.7868], ["O", 0.1293, 0.1275, 0.9878], ["O", 0.8822, 0.6002, 0.9052], ["B", 0.7139, 0.0231, 0.9139], ["B", 0.5265, 0.4678, 0.4909], ["O", 0.8697, 0.8741, 0.4263], ["B", 0.0246, 0.4607, 0.4842], ["O", 0.1715, 0.9064, 0.9097], ["B", 0.6883, 0.2971, 0.5006], ["O", 0.1674, 0.8595, 0.5689], ["Zn", 0.2395, 0.3623, 0.6565], ["N", 0.4329, 0.2172, 0.5612], ["O", 0.1183, 0.1605, 0.8688], ["B", 0.6835, 0.9812, 0.6564], ["Zn", 0.9921, 0.3209, 0.8443], ["Zn", 0.8275, 0.9362, 0.5836], ["O", 0.0709, 0.2067, 0.7043], ["O", 0.3465, 0.378, 0.6072], ["O", 0.9004, 0.3816, 0.9057], ["Zn", 0.2043, 0.2639, 0.7647], ["N", 0.5569, 0.3829, 0.8651], ["O", 0.9581, 0.465, 0.4481], ["Zn", 0.9941, 0.4945, 0.7679], ["B", 0.605, 0.9778, 0.5451], ["B", 0.629, 0.6996, 0.7454], ["N", 0.8732, 0.1975, 0.6695], ["N", 0.858, 0.2129, 0.8279], ["O", 0.5179, 0.9785, 0.7274], ["Zn", 0.5123, 0.9276, 0.8861], ["Zn", 0.2141, 0.9763, 0.7608], ["O", 0.4498, 0.4605, 0.5224], ["O", 0.8151, 0.9254, 0.8045], ["N", 0.7867, 0.244, 0.4749], ["Zn", 0.0213, 0.8727, 0.6093], ["O", 0.1311, 0.8377, 0.6566], ["B", 0.744, 0.5034, 0.7728], ["Zn", 0.3805, 0.5803, 0.8666], ["B", 0.4799, 0.3917, 0.7259], ["O", 0.3367, 0.2141, 0.6658], ["Zn", 0.4415, 0.8933, 0.6606], ["N", 0.9495, 0.4509, 0.5211], ["B", 0.3157, 0.1135, 0.6903], ["O", 0.947, 0.2697, 0.9654], ["Zn", 0.2862, 0.1287, 0.8613], ["N", 0.5173, 0.7038, 0.576], ["O", 0.2312, 0.316, 0.5496], ["O", 0.8353, 0.4254, 0.7594], ["N", 0.7214, 0.6273, 0.7633], ["O", 0.0542, 0.7115, 0.9637], ["Zn", 0.9323, 0.0599, 0.7997], ["B", 0.4014, 0.8183, 0.4726], ["B", 0.8584, 0.5466, 0.5293], ["O", 0.2954, 0.774, 0.4554], ["B", 0.2853, 0.9098, 0.9242], ["O", 0.4579, 0.6881, 0.8233], ["Zn", 0.7484, 0.2605, 0.7833], ["O", 0.6083, 0.2778, 0.6044], ["B", 0.334, 0.3055, 0.5736], ["B", 0.4103, 0.0937, 0.936], ["O", 0.97, 0.2266, 0.5208], ["Zn", 0.4819, 0.3159, 0.6438], ["B", 0.1784, 0.9391, 0.6781], ["N", 0.9171, 0.1631, 0.9002], ["Zn", 0.2122, 0.6822, 0.6622], ["O", 0.6349, 0.4015, 0.486], ["Zn", 0.7519, 0.0059, 0.4808], ["B", 0.3987, 0.0951, 0.5515], ["O", 0.6261, 0.6242, 0.994], ["Zn", 0.4211, 0.3515, 0.8269], ["N", 0.9343, 0.0657, 0.4688], ["N", 0.7165, 0.9447, 0.5346], ["Zn", 0.6853, 0.6544, 0.5941], ["N", 0.6317, 0.128, 0.7665], ["O", 0.5962, 0.6922, 0.7033], ["N", 0.559, 0.7902, 0.7669], ["O", 0.1997, 0.1997, 0.4565], ["B", 0.2239, 0.9506, 0.5554], ["B", 0.8842, 0.4941, 0.9305], ["O", 0.6294, 0.6651, 0.5167], ["B", 0.0403, 0.0958, 0.7274], ["O", 0.2945, 0.4747, 0.83], ["B", 0.0937, 0.7227, 0.7922], ["B", 0.7224, 0.6772, 0.4894], ["N", 0.6199, 0.8647, 0.6558], ["N", 0.4261, 0.0834, 0.8914], ["O", 0.4734, 0.7867, 0.9662]]}, "definitions": "The barrier for holes is the channel's valence edge less the insulator's, and that for electrons is the insulator's conduction edge less the channel's. By our own rule, the glass's valence edge passes over one filled level for every 20 anions, which in oxides usually puts it 0.2 to 0.7 eV under the highest, and with nitrogen can put it further. Its conduction edge passes over up to as many empty levels that are spread over fewer than ten atoms.", "run_times": ["r²SCAN and HSE06 on the channel's crystal in our DFT code (8 atoms): 26 s on 16 vCPUs (Intel Xeon).", "melt, quench and vibrations of the glass with PET-MAD, 6 runs (145 atoms): 1,490 to 4,319 s each on 4 vCPUs (AMD EPYC, Intel Xeon).", "r²SCAN relaxation of the glass in our DFT code, 6 runs (145 atoms): 373 to 1,605 s each on 16 vCPUs (AMD EPYC, Intel Xeon).", "levels of the glass in our DFT code, once with HSE06 and twice with dielectric-dependent PBE0, 6 runs (145 atoms): 395 to 650 s each on 16 vCPUs (AMD EPYC, Intel Xeon).", "melt and quench of the insulator on the channel with PET-MAD, 10 runs (262 atoms): 1,441 to 2,461 s each on 16 vCPUs (AMD EPYC).", "r²SCAN relaxation of the stack in our DFT code, 10 runs (262 atoms): 162 to 548 s each on 16 vCPUs (AMD EPYC, Intel Xeon)."]}